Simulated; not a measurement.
{"series": "Ions by the loss of F from CFX2, in the gas", "what_changes": "the ligand X", "about": "These values are gathered from the members' own records, and the series may have further members that aren't given here. A pair of members is compared in the methods that have both. The methods disagree on it if two put it in opposite orders, each by more than any stated margin, and it's otherwise too close to tell if one is within that margin. Signs are counted likewise. A percentage is null where the mean size is within the margin. Agreement between methods doesn't show that they're right.", "quantities": [{"quantity": "the threshold at 0 K of dissociative attachment, with the electron on what is lost, in eV", "methods_and_checks": ["A threshold is the least energy that an electron has to bring for the parts at rest, with no barrier or resonance calculated, and a negative one means that the step gives out energy. Single points in PySCF, in a triple-zeta basis with diffuse functions (quadruple zeta for CCSD(T)), on ωB97X-D3(BJ) structures, with a shared spin–orbit shift and, unless the value is vertical, zero-point energy. A member may never have been made. Each ion has the lowest form that any start reached. Other isomers weren't searched for, and may lie lower. Thresholds of attachment aren't checked against measurements."], "members": [{"member": "e⁻ + CH2F → CH2 + F⁻ (X = H)", "ωB97M-V": 1.83, "PBE0-D3(BJ)": 1.9, "r²SCAN-D4": 1.8, "B2GP-PLYP-D3(BJ)": 1.73, "CCSD(T)": 1.74}, {"member": "e⁻ + CFCl2 → CCl2 + F⁻ (X = Cl)", "ωB97M-V": 0.81, "PBE0-D3(BJ)": 1.12, "r²SCAN-D4": 1.11, "B2GP-PLYP-D3(BJ)": 0.83, "CCSD(T)": 0.73}, {"member": "e⁻ + CFBr2 → CBr2 + F⁻ (X = Br)", "ωB97M-V": 0.91, "PBE0-D3(BJ)": 1.15, "r²SCAN-D4": 1.12, "B2GP-PLYP-D3(BJ)": 0.87, "CCSD(T)": 0.78}, {"member": "e⁻ + CFI2 → CI2 + F⁻ (X = I)", "ωB97M-V": 1.04, "PBE0-D3(BJ)": 1.21, "r²SCAN-D4": 1.17, "B2GP-PLYP-D3(BJ)": 0.93, "CCSD(T)": 0.83}], "agreement": {"margin": 0.05, "all methods": {"on_each_member's_sign": {"agree": 4, "disagree": 0}, "on_each_pair's_order": {"agree": 4, "disagree": 0, "too_close_to_tell": 2}}, "PBE0-D3(BJ) against ωB97M-V": {"on_each_member's_sign": {"agree": 4, "disagree": 0}, "on_each_pair's_order": {"agree": 5, "disagree": 0, "too_close_to_tell": 1}, "mean_difference": 0.197, "mean_absolute_difference_as_percent_of_the_mean_size": 17.2, "mean_absolute_difference_in_changes_between_members_as_percent_of_their_mean_size": 24.8}, "r²SCAN-D4 against ωB97M-V": {"on_each_member's_sign": {"agree": 4, "disagree": 0}, "on_each_pair's_order": {"agree": 4, "disagree": 0, "too_close_to_tell": 2}, "mean_difference": 0.152, "mean_absolute_difference_as_percent_of_the_mean_size": 14.6, "mean_absolute_difference_in_changes_between_members_as_percent_of_their_mean_size": 33.5}, "B2GP-PLYP-D3(BJ) against ωB97M-V": {"on_each_member's_sign": {"agree": 4, "disagree": 0}, "on_each_pair's_order": {"agree": 5, "disagree": 0, "too_close_to_tell": 1}, "mean_difference": -0.0575, "mean_absolute_difference_as_percent_of_the_mean_size": 5.9, "mean_absolute_difference_in_changes_between_members_as_percent_of_their_mean_size": 14.1}, "CCSD(T) against ωB97M-V": {"on_each_member's_sign": {"agree": 4, "disagree": 0}, "on_each_pair's_order": {"agree": 4, "disagree": 0, "too_close_to_tell": 2}, "mean_difference": -0.128, "mean_absolute_difference_as_percent_of_the_mean_size": 11.1, "mean_absolute_difference_in_changes_between_members_as_percent_of_their_mean_size": 13.5}}}, {"quantity": "the threshold at 0 K of dissociative ionisation, in eV", "methods_and_checks": ["A threshold is the least energy that an electron has to bring for the parts at rest, with no barrier or resonance calculated, and a negative one means that the step gives out energy. Single points in PySCF, in a triple-zeta basis with diffuse functions (quadruple zeta for CCSD(T)), on ωB97X-D3(BJ) structures, with a shared spin–orbit shift and, unless the value is vertical, zero-point energy. A member may never have been made. Each ion has the lowest form that any start reached. Other isomers weren't searched for, and may lie lower. The check that follows covers only the members that are marked as within it. On 16 measured thresholds of dissociative ionisation (of halomethanes, three hydrides and three carbonyls), ωB97M-V is off by a mean of 0.25 eV (2.1%), which passes the limit of 3% that was set beforehand, as do its trends."], "members": [{"member": "e⁻ + CH2F → CH2⁺ + F + 2 e⁻ (X = H)", "ωB97M-V": 15.44, "PBE0-D3(BJ)": 15.6, "r²SCAN-D4": 15.69, "B2GP-PLYP-D3(BJ)": 15.34, "CCSD(T)": 15.42}, {"member": "e⁻ + CFCl2 → CCl2⁺ + F + 2 e⁻ (X = Cl)", "ωB97M-V": 13.31, "PBE0-D3(BJ)": 13.31, "r²SCAN-D4": 13.3, "B2GP-PLYP-D3(BJ)": 13.21, "CCSD(T)": 13.31}, {"member": "e⁻ + CFBr2 → CBr2⁺ + F + 2 e⁻ (X = Br)", "ωB97M-V": 13.05, "PBE0-D3(BJ)": 13.0, "r²SCAN-D4": 12.99, "B2GP-PLYP-D3(BJ)": 12.88, "CCSD(T)": 12.96}, {"member": "e⁻ + CFI2 → CI2⁺ + F + 2 e⁻ (X = I)", "ωB97M-V": 12.56, "PBE0-D3(BJ)": 12.44, "r²SCAN-D4": 12.42, "B2GP-PLYP-D3(BJ)": 12.28, "CCSD(T)": 12.33}], "agreement": {"margin": 0.05, "all methods": {"on_each_member's_sign": {"agree": 4, "disagree": 0}, "on_each_pair's_order": {"agree": 6, "disagree": 0}}, "PBE0-D3(BJ) against ωB97M-V": {"on_each_member's_sign": {"agree": 4, "disagree": 0}, "on_each_pair's_order": {"agree": 6, "disagree": 0}, "mean_difference": -0.0025, "mean_absolute_difference_as_percent_of_the_mean_size": 0.6, "mean_absolute_difference_in_changes_between_members_as_percent_of_their_mean_size": 10.0}, "r²SCAN-D4 against ωB97M-V": {"on_each_member's_sign": {"agree": 4, "disagree": 0}, "on_each_pair's_order": {"agree": 6, "disagree": 0}, "mean_difference": 0.01, "mean_absolute_difference_as_percent_of_the_mean_size": 0.8, "mean_absolute_difference_in_changes_between_members_as_percent_of_their_mean_size": 13.7}, "B2GP-PLYP-D3(BJ) against ωB97M-V": {"on_each_member's_sign": {"agree": 4, "disagree": 0}, "on_each_pair's_order": {"agree": 6, "disagree": 0}, "mean_difference": -0.163, "mean_absolute_difference_as_percent_of_the_mean_size": 1.2, "mean_absolute_difference_in_changes_between_members_as_percent_of_their_mean_size": 6.9}, "CCSD(T) against ωB97M-V": {"on_each_member's_sign": {"agree": 4, "disagree": 0}, "on_each_pair's_order": {"agree": 6, "disagree": 0}, "mean_difference": -0.085, "mean_absolute_difference_as_percent_of_the_mean_size": 0.6, "mean_absolute_difference_in_changes_between_members_as_percent_of_their_mean_size": 8.5}}}, {"quantity": "the threshold at 0 K of dissociative attachment, with the electron on what remains, in eV", "methods_and_checks": ["A threshold is the least energy that an electron has to bring for the parts at rest, with no barrier or resonance calculated, and a negative one means that the step gives out energy. Single points in PySCF, in a triple-zeta basis with diffuse functions (quadruple zeta for CCSD(T)), on ωB97X-D3(BJ) structures, with a shared spin–orbit shift and, unless the value is vertical, zero-point energy. A member may never have been made. Each ion has the lowest form that any start reached. Other isomers weren't searched for, and may lie lower. Thresholds of attachment aren't checked against measurements."], "members": [{"member": "e⁻ + CH2F → CH2⁻ + F (X = H)", "ωB97M-V": 4.51, "PBE0-D3(BJ)": 4.57, "r²SCAN-D4": 4.55, "B2GP-PLYP-D3(BJ)": 4.53, "CCSD(T)": 4.45}, {"member": "e⁻ + CFCl2 → CCl2⁻ + F (X = Cl)", "ωB97M-V": 2.62, "PBE0-D3(BJ)": 2.66, "r²SCAN-D4": 2.62, "B2GP-PLYP-D3(BJ)": 2.57, "CCSD(T)": 2.51}, {"member": "e⁻ + CFBr2 → CBr2⁻ + F (X = Br)", "ωB97M-V": 2.36, "PBE0-D3(BJ)": 2.35, "r²SCAN-D4": 2.32, "B2GP-PLYP-D3(BJ)": 2.28, "CCSD(T)": 2.2}, {"member": "e⁻ + CFI2 → CI2⁻ + F (X = I)", "ωB97M-V": 2.17, "PBE0-D3(BJ)": 2.12, "r²SCAN-D4": 2.1, "B2GP-PLYP-D3(BJ)": 2.08, "CCSD(T)": 1.99}], "agreement": {"margin": 0.05, "all methods": {"on_each_member's_sign": {"agree": 4, "disagree": 0}, "on_each_pair's_order": {"agree": 6, "disagree": 0}}, "PBE0-D3(BJ) against ωB97M-V": {"on_each_member's_sign": {"agree": 4, "disagree": 0}, "on_each_pair's_order": {"agree": 6, "disagree": 0}, "mean_difference": 0.01, "mean_absolute_difference_as_percent_of_the_mean_size": 1.4, "mean_absolute_difference_in_changes_between_members_as_percent_of_their_mean_size": 5.2}, "r²SCAN-D4 against ωB97M-V": {"on_each_member's_sign": {"agree": 4, "disagree": 0}, "on_each_pair's_order": {"agree": 6, "disagree": 0}, "mean_difference": -0.0175, "mean_absolute_difference_as_percent_of_the_mean_size": 1.3, "mean_absolute_difference_in_changes_between_members_as_percent_of_their_mean_size": 5.1}, "B2GP-PLYP-D3(BJ) against ωB97M-V": {"on_each_member's_sign": {"agree": 4, "disagree": 0}, "on_each_pair's_order": {"agree": 6, "disagree": 0}, "mean_difference": -0.05, "mean_absolute_difference_as_percent_of_the_mean_size": 2.1, "mean_absolute_difference_in_changes_between_members_as_percent_of_their_mean_size": 4.9}, "CCSD(T) against ωB97M-V": {"on_each_member's_sign": {"agree": 4, "disagree": 0}, "on_each_pair's_order": {"agree": 6, "disagree": 0}, "mean_difference": -0.127, "mean_absolute_difference_as_percent_of_the_mean_size": 4.4, "mean_absolute_difference_in_changes_between_members_as_percent_of_their_mean_size": 5.6}}}]}